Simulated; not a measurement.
{"formula": "Tb7RhI12", "space_group": "R-3", "property": "doping limits", "method": {"name": "r²SCAN+rVV10 supercells of the charged native defects, at one k-point, corrected for their size, and set against HSE06's band edges", "program": "VASP 6.6.1, with our DFT code for the band edges and the permittivity, and pydefect 0.10.1 for the correction", "known_error": "Where two crystals' limits differed by 0.75 eV or more, the one with the lower value had reached the higher measured carrier density in 26 of 26 p-type pairs, mostly against three oxides, and 36 of 47 n-type ones, and in wide gaps the limits can be too hopeful by 0.7 eV or more."}, "notes": ["A limit is the Fermi level at which the first of these native defects costs nothing, and says nothing of whether a dopant dissolves or is shallow. The growth may be as rich in I as the element is at 0 K, and isn't limited by the hot gas.", "The remaining notes are on the crystal's structure and ground state.", "Tb is calculated as trivalent, with its 4f electrons held in the core, so their moment and levels are left out. Its PAW file is pslibrary's, regenerated with an added f projector that was set by agreement with VASP.", "The ground state's values with spin–orbit coupling are our DFT code's without it, plus the changes that VASP finds in r²SCAN, since our DFT code can't add it with our PAW files that hold 4f electrons in the core."], "caution": "The crystal's structure or ground state is in some doubt; see the notes after the results.", "values": {"host_band_gap_eV": 0.45, "p_type_limit_above_valence_band_eV": -1.04, "n_type_limit_below_conduction_band_eV": -0.18, "growth_for_these_limits": "the best for each doping"}, "structure": {"cell": {"a": 15.436, "c": 10.733}, "sites": [["Tb", "3a", 0, 0, 0], ["Tb", "18f", 0.0442, 0.16, 0.3591], ["Rh", "3b", 0, 0, 0.5], ["I", "18f", 0.016, 0.5876, 0.16], ["I", "18f", 0.0507, 0.1817, 0.8401]], "relaxed_in": "r²SCAN+rVV10", "starting_structure": "a calculated one from the Materials Project"}, "ground_state": {"method": "r²SCAN+rVV10", "program": "our DFT code", "energy_above_hull_meV_per_atom": 0, "magnetic_order_without_4f_moments": "none"}, "notes_on_the_results": {"notes": ["The limits are from vacancies of Tb, Rh and I; interstitial Tb, Rh and I; the antisites Tb on Rh, Tb on I, Rh on Tb, Rh on I, I on Tb and I on Rh. Net charges are in brackets, with any spin. The elements' usual charges are no guide here, so each is taken with its electrons paired at growing charges of both signs, up to one that is too great for it, and beyond 4 only as far as its ions' full charges lead. One that involves only Tb keeps its usual charge, though. Unpaired electrons are tried where one of those states has a level for them. A listed state needn't be the defect's stable one anywhere in the gap, and at a high charge may include carriers that the host traps beside it. A defect that rebuilds its bonds in a way that wasn't calculated may cost less, which would make a limit too hopeful. The supercell has 60 atoms, and its images lie 10.7 Å apart. There, at one mean-value k-point, away from Γ, VASP relaxed 132 defect structures with PBEsol, and then, with r²SCAN+rVV10, each defect's best at each charge that it held. A relaxation stops, often at its first step in the second functional, once it is predicted to gain under 4 meV more in the first or 8 meV in the second, and that gain is counted. One that runs out of steps may have up to 50 meV left. The size correction (after Kumagai and Oba) uses a static permittivity of 10.1 to 18.6 by axis, from our DFT code's perturbation theory with r²SCAN. That functional gives this crystal a direct gap of only 0.19 eV, so the permittivity is a rough one, from a coarse k-mesh that avoids the points of high symmetry.", "Aligned by the mean electrostatic potential, HSE06's valence-band top lies 0.13 eV below r²SCAN+rVV10's, and its conduction-band bottom 0.18 eV above r²SCAN+rVV10's, whose gap is 0.14 eV with the supercell's settings. These values leave out spin–orbit coupling, which hardly changes the ground state's gap. The 4f electrons of Tb are held in the core, so any band edge, level or trapping that they would bring is left out. The chemical potentials are bounded by the crystal's competing phases, calculated in our DFT code with r²SCAN+rVV10 at 0 K. Any lower form of its own formula is ignored.", "p-type limit: −1.04 eV, counted from the valence-band top into the gap, and so inside the band. Only with the Fermi level there would I on Rh (2+) cost nothing. This is in the growth that favours p-type doping most, with chemical potentials, counted from the elements at 0 K, of −0.57 eV for Tb, −1.63 eV for Rh and −1.97 eV for I, in equilibrium with solid Tb₆RhI₁₀ (structure by analogy) and solid TbI₃ (structure by analogy). The limit depends on how stable solid Tb₆RhI₁₀ and solid TbI₃ really are, for which only a predicted structure was used.", "In that growth, with the Fermi level at the valence-band top, the formation energies, in the order in which the donors would pin it, are 2.09 eV for I on Rh (2+), 2.82 eV for Tb on I (2+), 1.42 eV for the I vacancy (+), 2.06 eV for I on Rh (+, spin 1/2), 2.58 eV for Tb on I (+, spin 1/2), 2.70 eV for the Rh vacancy (+) and 3.23 eV for interstitial Tb (+). Where a defect costs more at a greater charge, by these energies it never takes that charge with the Fermi level in the gap. I on Rh (2+) has 6 Tb at 2.88 Å, where Rh had 6 Tb at 2.68 Å.", "n-type limit: −0.18 eV, counted from the conduction-band bottom into the gap, and so inside the band. Only with the Fermi level there would the Tb vacancy (2−, spin 1/2) cost nothing. By HSE06's edges that is too near the edge to tell whether n-type doping is hindered. This is in the growth that favours n-type doping most, with chemical potentials, counted from the elements at 0 K, of 0.00 eV for Tb, −2.31 eV for Rh and −2.25 eV for I, in equilibrium with elemental Tb and solid TbI₂ from Alexandria.", "In that growth, with the Fermi level at the conduction-band bottom, the formation energies, in the order in which the acceptors would pin it, are 0.36 eV for the Tb vacancy (2−, spin 1/2), 0.52 eV for the Tb vacancy (−), 2.34 eV for Rh on I (3−, spin 1/2), 2.36 eV for I on Tb (3−, spin 1/2), 2.39 eV for Rh on I (2−, spin 1), 3.69 eV for Rh on Tb (3−, spin 1/2), 2.50 eV for I on Tb (2−), 1.52 eV for the I vacancy (−), 1.62 eV for interstitial I (−), 1.79 eV for the Rh vacancy (−), 3.78 eV for Rh on Tb (2−), 2.47 eV for Rh on I (−, spin 1/2), 2.80 eV for interstitial Rh (−) and 3.66 eV for Rh on Tb (−, spin 1/2). Where a defect costs more at a greater charge, by these energies it never takes that charge with the Fermi level in the gap. Around the Tb vacancy (2−, spin 1/2), its 6 nearest I (at first 3.04 Å away) move about 0.05 Å outwards.", "The Rh vacancy (3+), the Rh vacancy (2+), the I vacancy (3+), the I vacancy (2+), interstitial Tb (3+), interstitial Tb (2+), interstitial Rh (+), interstitial I (+), Tb on Rh (2+), Tb on Rh (+), Tb on I (4+), Tb on I (3+), Rh on Tb (2+), Rh on Tb (+), Rh on I (2+), Rh on I (+), I on Tb (2+), I on Tb (+), I on Rh (4+), I on Rh (3+) and I on Tb (−) are left out, since each doesn't hold that charge here, and takes electrons from the valence band or from distant atoms. The Tb vacancy (3−), the Rh vacancy (3−), the Rh vacancy (2−), the I vacancy (3−), the I vacancy (2−), interstitial Rh (3−), interstitial Rh (2−), interstitial I (3−), interstitial I (2−), Tb on Rh (2−), Tb on Rh (−), Tb on I (2−), Tb on I (4−), Tb on I (3−), Rh on Tb (4−), Rh on I (4−), I on Tb (4−), I on Rh (2−) and I on Rh (−) are left out, since each doesn't hold that charge here, and gives electrons to the conduction band or to distant atoms. Whether a defect holds a charge was tested only in PBEsol or r²SCAN, so a state that is left out might be held with the Fermi level between r²SCAN's band edge and HSE06's. Both limits lie beyond r²SCAN's own band edges, so such a state could pin the Fermi level sooner. A hole or an electron in a wide orbital that is made of a band's own states is taken to move with that band's edge from r²SCAN to HSE06. The formation energies above include that change, which is 0.36 eV for the I vacancy (−). Far inside a band, a charge state that wasn't calculated can form first. So may one that the defect doesn't hold at the band's edge. Such a limit can therefore be too hopeful, by up to about 1 eV.", "The remaining notes are on the crystal's structure and ground state.", "The ground state's band edges weren't searched for again with spin–orbit coupling, so its gap with that may be too wide.", "In r²SCAN+rVV10, a gap as narrow as this crystal's is often half the real one, or less."]}, "run_times": {"this_property": ["Our DFT code, r²SCAN single point (20 atoms, 3×3×3 k-mesh): 43 s on 4 vCPUs (Intel Xeon).", "Our DFT code, r²SCAN single point (20 atoms, 4×4×4 k-mesh): 16 s on 16 vCPUs (Intel Xeon).", "Our DFT code, r²SCAN single point with band energies, 3 runs (20 atoms, 28 k-points): from 14 s (bands at 15 k-points) to 22 s (bands at 46 k-points) on 16 vCPUs (AMD EPYC), summing to 55 s.", "Our DFT code, r²SCAN single point with band energies (20 atoms, 3×3×3 k-mesh, bands at 4 k-points): 22 s on 4 vCPUs (Intel Xeon).", "Our DFT code, HSE06 single point with band energies, 2 runs (20 atoms, 3×3×3 k-mesh): 8.9 min (bands at 4 k-points) and 14 min (bands at 9 k-points) on 32 vCPUs (Intel Xeon).", "Our DFT code, HSE06 single point (20 atoms, 3×3×3 k-mesh): 2.7 min on 32 vCPUs (Intel Xeon).", "Our DFT code, r²SCAN DFPT permittivity and Born charges with their ground state (20 atoms, 3×3×3 k-mesh): 8.7 min on 16 vCPUs (AMD EPYC).", "Our DFT code, r²SCAN DFPT Γ-point phonons with their ground state (20 atoms, 3×3×3 k-mesh): 59 min on 16 vCPUs (Intel Xeon).", "pydefect, finite-size charge corrections, 155 runs: 2 to 5 s each on 4 vCPUs, summing to 6.4 min.", "Its runs, timed or not, include those on the perfect crystal, and any on an element, but not those behind its hull of competing phases."]}}